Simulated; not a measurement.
{"material": "amorphous Hf₀.₅Sr₀.₅O₁.₂₉N₀.₁₄ on GaN", "family": "amorphous insulators on GaN and silicon carbide", "design": {"channel": "GaN", "host": "Hf", "guest": "Sr", "share": 0.5, "nitrogen": 0.1}, "what": "one periodic stack of amorphous Hf₀.₅Sr₀.₅O₁.₂₉N₀.₁₄ and GaN(0001), with two interfaces", "formula": "Ga120Hf22Sr22H18N128O63", "method": "Quenched from the melt with the learned potential PET-MAD, and partly relaxed in r²SCAN with the channel's inner planes held. The barriers use this stack's line-up, HSE06 edges for the channel, and dielectric-dependent PBE0 edges for the vibrating glass. The channel is two mirrored halves, whose backs are capped with hydrogen and face each other across a gap.", "check_against_measurements": {"summary": "Barriers for holes were compared with 18 photoemission values from three groups, mostly of simple oxides on GaN. A change of insulator within one group's values was 0.63 eV off, against 1.03 eV for predicting no change, but among the metal oxides alone it was hardly better than predicting no change. Barriers for electrons failed the same check (1.6 eV off, no better than no change), and oxynitrides, the interface's own dipole and the other properties are unchecked.", "properties": {"barrier for holes": {"bar": "missed, with an error in a change of 0.63 eV, where 0.5 was allowed and predicting no change gives 1.03", "least_change_taken_as_resolved": "0.65 eV"}}, "failed": {"barrier for electrons": "an error in a change of 1.63 eV, against a bar of 0.50 and 1.60 for predicting no change"}}, "known_limit": "Against 12 measured cases on GaN and SiC, ten of this method's conduction edges were within about 0.8 eV, as often high as low. MgO's was about 3 eV too low, and that of an oxide of Al and Ti 1.5 eV too high. So a change in the barrier for electrons between insulators was no better than predicting none.", "caveats": ["By our own rule, a cell is partly crystallised if its cations' strongest Bragg peak is over half a perfect crystal's. Glassy ones have 0.15 to 0.4 of it, and some lie between.", "The hybrid's gaps of these glasses can miss those of real films by about 2 eV either way. Silica's is 9.9 eV against a measured 8.9 (Afanas'ev and Stesmans, 2000), and MgO's barriers on GaN are 2.3 eV for holes and 0.1 for electrons, against a measured 1.2 and 2.8 (Supardan and colleagues, 2019)."], "against_photoemission": "This very pair wasn't compared. In the check's HfO₂ on GaN, the barrier for holes is 0.31 eV above the median of 2 series of measurements (whose values span 1.3 eV). Nitrogen moves the valence edge, and this design may miss by another amount.", "quench_ps": 13.8, "partly_crystallised": false, "strongest_bragg_peak_of_the_cations": 0.364, "barriers_ev": {"electrons": 2.327, "holes": -0.759}, "r2scan_gap_at_one_k_point_ev": 0.686, "largest_force_left_ev_angstrom": 0.562, "structure_from_learned_potential": {"lattice_angstrom": [[9.567, 5.524, 0.0], [-9.567, 5.524, 0.0], [0.0, 0.0, 48.105]], "sites_fractional": [["Ga", 0.0054, 0.5004, 0.5861], ["Ga", 0.1654, 0.836, 0.576], ["Ga", 0.9943, 0.9999, 0.5847], ["Ga", 0.1661, 0.3312, 0.5849], ["Ga", 0.3339, 0.6708, 0.5762], ["Ga", 0.3267, 0.1628, 0.5785], ["Ga", 0.5025, 0.4998, 0.573], ["Ga", 0.6616, 0.8276, 0.5864], ["Ga", 0.4989, 0.0023, 0.5858], ["Ga", 0.6634, 0.3318, 0.5811], ["Ga", 0.8322, 0.6615, 0.5887], ["Ga", 0.8343, 0.1774, 0.5855], ["N", 0.1666, 0.6687, 0.5689], ["N", 0.3348, 0.9973, 0.5679], ["N", 0.1593, 0.1647, 0.5688], ["N", 0.3336, 0.5023, 0.5699], ["N", 0.5008, 0.8373, 0.5705], ["N", 0.495, 0.3304, 0.567], ["N", 0.6715, 0.6672, 0.5702], ["N", 0.8264, 0.9996, 0.572], ["N", 0.6627, 0.1645, 0.5698], ["N", 0.836, 0.4998, 0.5714], ["N", 0.9946, 0.8308, 0.5714], ["N", 0.0056, 0.3372, 0.5703], ["Ga", 0.1644, 0.665, 0.5276], ["Ga", 0.3356, 0.0001, 0.5277], ["Ga", 0.164, 0.1662, 0.5289], ["Ga", 0.3305, 0.4982, 0.5275], ["Ga", 0.503, 0.8368, 0.5291], ["Ga", 0.5002, 0.3311, 0.5268], ["Ga", 0.6714, 0.6707, 0.5289], ["Ga", 0.8326, 0.0012, 0.5308], ["Ga", 0.6669, 0.1659, 0.5296], ["Ga", 0.8346, 0.5009, 0.5304], ["Ga", 0.9969, 0.8332, 0.5294], ["Ga", 0.9998, 0.3333, 0.53], ["N", 0.0, 0.5, 0.516], ["N", 0.1667, 0.8333, 0.516], ["N", 0.0, 0.0, 0.516], ["N", 0.1667, 0.3333, 0.516], ["N", 0.3333, 0.6667, 0.516], ["N", 0.3333, 0.1667, 0.516], ["N", 0.5, 0.5, 0.516], ["N", 0.6667, 0.8333, 0.516], ["N", 0.5, 0.0, 0.516], ["N", 0.6667, 0.3333, 0.516], ["N", 0.8333, 0.6667, 0.516], ["N", 0.8333, 0.1667, 0.516], ["Ga", 0.0, 0.5, 0.4753], ["Ga", 0.1667, 0.8333, 0.4753], ["Ga", 0.0, 0.0, 0.4753], ["Ga", 0.1667, 0.3333, 0.4753], ["Ga", 0.3333, 0.6667, 0.4753], ["Ga", 0.3333, 0.1667, 0.4753], ["Ga", 0.5, 0.5, 0.4753], ["Ga", 0.6667, 0.8333, 0.4753], ["Ga", 0.5, 0.0, 0.4753], ["Ga", 0.6667, 0.3333, 0.4753], ["Ga", 0.8333, 0.6667, 0.4753], ["Ga", 0.8333, 0.1667, 0.4753], ["N", 0.1667, 0.6667, 0.462], ["N", 0.3333, 1.0, 0.462], ["N", 0.1667, 0.1667, 0.462], ["N", 0.3333, 0.5, 0.462], ["N", 0.5, 0.8333, 0.462], ["N", 0.5, 0.3333, 0.462], ["N", 0.6667, 0.6667, 0.462], ["N", 0.8333, 1.0, 0.462], ["N", 0.6667, 0.1667, 0.462], ["N", 0.8333, 0.5, 0.462], ["N", 0.0, 0.8333, 0.462], ["N", 1.0, 0.3333, 0.462], ["Ga", 0.1667, 0.6667, 0.4213], ["Ga", 0.3333, 1.0, 0.4213], ["Ga", 0.1667, 0.1667, 0.4213], ["Ga", 0.3333, 0.5, 0.4213], ["Ga", 0.5, 0.8333, 0.4213], ["Ga", 0.5, 0.3333, 0.4213], ["Ga", 0.6667, 0.6667, 0.4213], ["Ga", 0.8333, 1.0, 0.4213], ["Ga", 0.6667, 0.1667, 0.4213], ["Ga", 0.8333, 0.5, 0.4213], ["Ga", 0.0, 0.8333, 0.4213], ["Ga", 1.0, 0.3333, 0.4213], ["N", 0.0, 0.5, 0.408], ["N", 0.1667, 0.8333, 0.408], ["N", 0.0, 0.0, 0.408], ["N", 0.1667, 0.3333, 0.408], ["N", 0.3333, 0.6667, 0.408], ["N", 0.3333, 0.1667, 0.408], ["N", 0.5, 0.5, 0.408], ["N", 0.6667, 0.8333, 0.408], ["N", 0.5, 0.0, 0.408], ["N", 0.6667, 0.3333, 0.408], ["N", 0.8333, 0.6667, 0.408], ["N", 0.8333, 0.1667, 0.408], ["Ga", 0.0, 0.5, 0.3673], ["Ga", 0.1667, 0.8333, 0.3673], ["Ga", 0.0, 0.0, 0.3673], ["Ga", 0.1667, 0.3333, 0.3673], ["Ga", 0.3333, 0.6667, 0.3673], ["Ga", 0.3333, 0.1667, 0.3673], ["Ga", 0.5, 0.5, 0.3673], ["Ga", 0.6667, 0.8333, 0.3673], ["Ga", 0.5, 0.0, 0.3673], ["Ga", 0.6667, 0.3333, 0.3673], ["Ga", 0.8333, 0.6667, 0.3673], ["Ga", 0.8333, 0.1667, 0.3673], ["N", 0.1667, 0.6667, 0.354], ["N", 0.3333, 1.0, 0.354], ["N", 0.1667, 0.1667, 0.354], ["N", 0.3333, 0.5, 0.354], ["N", 0.5, 0.8333, 0.354], ["N", 0.5, 0.3333, 0.354], ["N", 0.6667, 0.6667, 0.354], ["N", 0.8333, 1.0, 0.354], ["N", 0.6667, 0.1667, 0.354], ["N", 0.8333, 0.5, 0.354], ["N", 0.0, 0.8333, 0.354], ["N", 1.0, 0.3333, 0.354], ["H", 0.3333, 1.0, 0.3328], ["H", 0.1667, 0.1667, 0.3328], ["H", 0.3333, 0.5, 0.3328], ["H", 0.5, 0.8333, 0.3328], ["H", 0.6667, 0.6667, 0.3328], ["H", 0.6667, 0.1667, 0.3328], ["H", 0.8333, 0.5, 0.3328], ["H", 0.0, 0.8333, 0.3328], ["H", 1.0, 0.3333, 0.3328], ["Ga", 0.0115, 0.5111, 0.9976], ["Ga", 0.1652, 0.8368, 0.9998], ["Ga", 0.9994, 0.9957, 0.0015], ["Ga", 0.1654, 0.3305, 0.9969], ["Ga", 0.3347, 0.664, 0.0011], ["Ga", 0.3417, 0.1727, 0.9966], ["Ga", 0.4984, 0.5048, 0.9997], ["Ga", 0.6757, 0.8384, 0.007], ["Ga", 0.4982, 0.0008, 0.0059], ["Ga", 0.6708, 0.3389, 0.0064], ["Ga", 0.8279, 0.6575, 0.9975], ["Ga", 0.8394, 0.1693, 0.9963], ["N", 0.1738, 0.6748, 0.0137], ["N", 0.3341, 0.0038, 0.0132], ["N", 0.1721, 0.1655, 0.0119], ["N", 0.3298, 0.4965, 0.014], ["N", 0.5042, 0.8359, 0.013], ["N", 0.5034, 0.3388, 0.0131], ["N", 0.6673, 0.6677, 0.0135], ["N", 0.8358, 0.0083, 0.0149], ["N", 0.669, 0.1677, 0.0115], ["N", 0.8407, 0.5002, 0.0137], ["N", 0.9947, 0.8249, 0.0133], ["N", 0.0005, 0.3371, 0.0115], ["Ga", 0.1667, 0.6673, 0.0539], ["Ga", 0.3309, 0.0005, 0.0544], ["Ga", 0.168, 0.1677, 0.053], ["Ga", 0.3318, 0.4983, 0.054], ["Ga", 0.499, 0.8318, 0.0554], ["Ga", 0.4981, 0.3334, 0.0544], ["Ga", 0.6671, 0.6647, 0.0546], ["Ga", 0.8356, 0.0031, 0.0552], ["Ga", 0.6694, 0.1672, 0.0548], ["Ga", 0.8371, 0.5025, 0.0545], ["Ga", 0.999, 0.8317, 0.0537], ["Ga", 0.0011, 0.3347, 0.0525], ["N", 0.0, 0.5, 0.0673], ["N", 0.1667, 0.8333, 0.0673], ["N", 0.0, 0.0, 0.0673], ["N", 0.1667, 0.3333, 0.0673], ["N", 0.3333, 0.6667, 0.0673], ["N", 0.3333, 0.1667, 0.0673], ["N", 0.5, 0.5, 0.0673], ["N", 0.6667, 0.8333, 0.0673], ["N", 0.5, 0.0, 0.0673], ["N", 0.6667, 0.3333, 0.0673], ["N", 0.8333, 0.6667, 0.0673], ["N", 0.8333, 0.1667, 0.0673], ["Ga", 0.0, 0.5, 0.108], ["Ga", 0.1667, 0.8333, 0.108], ["Ga", 0.0, 0.0, 0.108], ["Ga", 0.1667, 0.3333, 0.108], ["Ga", 0.3333, 0.6667, 0.108], ["Ga", 0.3333, 0.1667, 0.108], ["Ga", 0.5, 0.5, 0.108], ["Ga", 0.6667, 0.8333, 0.108], ["Ga", 0.5, 0.0, 0.108], ["Ga", 0.6667, 0.3333, 0.108], ["Ga", 0.8333, 0.6667, 0.108], ["Ga", 0.8333, 0.1667, 0.108], ["N", 0.1667, 0.6667, 0.1213], ["N", 0.3333, 1.0, 0.1213], ["N", 0.1667, 0.1667, 0.1213], ["N", 0.3333, 0.5, 0.1213], ["N", 0.5, 0.8333, 0.1213], ["N", 0.5, 0.3333, 0.1213], ["N", 0.6667, 0.6667, 0.1213], ["N", 0.8333, 1.0, 0.1213], ["N", 0.6667, 0.1667, 0.1213], ["N", 0.8333, 0.5, 0.1213], ["N", 0.0, 0.8333, 0.1213], ["N", 1.0, 0.3333, 0.1213], ["Ga", 0.1667, 0.6667, 0.162], ["Ga", 0.3333, 1.0, 0.162], ["Ga", 0.1667, 0.1667, 0.162], ["Ga", 0.3333, 0.5, 0.162], ["Ga", 0.5, 0.8333, 0.162], ["Ga", 0.5, 0.3333, 0.162], ["Ga", 0.6667, 0.6667, 0.162], ["Ga", 0.8333, 1.0, 0.162], ["Ga", 0.6667, 0.1667, 0.162], ["Ga", 0.8333, 0.5, 0.162], ["Ga", 0.0, 0.8333, 0.162], ["Ga", 1.0, 0.3333, 0.162], ["N", 0.0, 0.5, 0.1753], ["N", 0.1667, 0.8333, 0.1753], ["N", 0.0, 0.0, 0.1753], ["N", 0.1667, 0.3333, 0.1753], ["N", 0.3333, 0.6667, 0.1753], ["N", 0.3333, 0.1667, 0.1753], ["N", 0.5, 0.5, 0.1753], ["N", 0.6667, 0.8333, 0.1753], ["N", 0.5, 0.0, 0.1753], ["N", 0.6667, 0.3333, 0.1753], ["N", 0.8333, 0.6667, 0.1753], ["N", 0.8333, 0.1667, 0.1753], ["Ga", 0.0, 0.5, 0.216], ["Ga", 0.1667, 0.8333, 0.216], ["Ga", 0.0, 0.0, 0.216], ["Ga", 0.1667, 0.3333, 0.216], ["Ga", 0.3333, 0.6667, 0.216], ["Ga", 0.3333, 0.1667, 0.216], ["Ga", 0.5, 0.5, 0.216], ["Ga", 0.6667, 0.8333, 0.216], ["Ga", 0.5, 0.0, 0.216], ["Ga", 0.6667, 0.3333, 0.216], ["Ga", 0.8333, 0.6667, 0.216], ["Ga", 0.8333, 0.1667, 0.216], ["N", 0.1667, 0.6667, 0.2293], ["N", 0.3333, 1.0, 0.2293], ["N", 0.1667, 0.1667, 0.2293], ["N", 0.3333, 0.5, 0.2293], ["N", 0.5, 0.8333, 0.2293], ["N", 0.5, 0.3333, 0.2293], ["N", 0.6667, 0.6667, 0.2293], ["N", 0.8333, 1.0, 0.2293], ["N", 0.6667, 0.1667, 0.2293], ["N", 0.8333, 0.5, 0.2293], ["N", 0.0, 0.8333, 0.2293], ["N", 1.0, 0.3333, 0.2293], ["H", 0.3333, 1.0, 0.2505], ["H", 0.1667, 0.1667, 0.2505], ["H", 0.3333, 0.5, 0.2505], ["H", 0.5, 0.8333, 0.2505], ["H", 0.6667, 0.6667, 0.2505], ["H", 0.6667, 0.1667, 0.2505], ["H", 0.8333, 0.5, 0.2505], ["H", 0.0, 0.8333, 0.2505], ["H", 1.0, 0.3333, 0.2505], ["O", 0.587, 0.9922, 0.808], ["O", 0.4183, 0.3932, 0.833], ["Hf", 0.3957, 0.9834, 0.8151], ["O", 0.9399, 0.9605, 0.9664], ["O", 0.1522, 0.1809, 0.7311], ["Hf", 0.059, 0.035, 0.8243], ["O", 0.0471, 0.5678, 0.9607], ["Hf", 0.9983, 0.5463, 0.7228], ["O", 0.3785, 0.8575, 0.8464], ["O", 0.3463, 0.6641, 0.9631], ["O", 0.5977, 0.0677, 0.7445], ["O", 0.4849, 0.0115, 0.6238], ["O", 0.1935, 0.9977, 0.6644], ["O", 0.8391, 0.2202, 0.6219], ["Hf", 0.1804, 0.1501, 0.6424], ["O", 0.4767, 0.5037, 0.9626], ["O", 0.9965, 0.0087, 0.6228], ["O", 0.6238, 0.7885, 0.6227], ["O", 0.3871, 0.2886, 0.6576], ["O", 0.901, 0.1437, 0.7478], ["Hf", 0.2443, 0.3637, 0.8153], ["O", 0.1716, 0.862, 0.9616], ["Sr", 0.5381, 0.5687, 0.8689], ["O", 0.3924, 0.4326, 0.9078], ["N", 0.8, 0.6798, 0.8884], ["Sr", 0.3593, 0.5418, 0.7178], ["Hf", 0.8304, 0.8708, 0.8799], ["N", 0.5436, 0.3202, 0.7815], ["Hf", 0.9779, 0.1193, 0.7088], ["Hf", 0.3797, 0.9106, 0.7399], ["O", 0.0489, 0.7051, 0.8491], ["Sr", 0.9441, 0.7904, 0.9352], ["O", 0.227, 0.5759, 0.9149], ["O", 0.6562, 0.0805, 0.8698], ["O", 0.6155, 0.3316, 0.6175], ["Hf", 0.3563, 0.2556, 0.7629], ["O", 0.6294, 0.3938, 0.8689], ["Sr", 0.9584, 0.8037, 0.6658], ["O", 0.9345, 0.4632, 0.8802], ["O", 0.3134, 0.8571, 0.7813], ["Sr", 0.6971, 0.9062, 0.7424], ["Hf", 0.3136, 0.4829, 0.9399], ["Hf", 0.5935, 0.9025, 0.8459], ["O", 0.654, 0.709, 0.7709], ["O", 0.4024, 0.1818, 0.9604], ["Sr", 0.9233, 0.3768, 0.9272], ["Sr", 0.8288, 0.4436, 0.6457], ["O", 0.3437, 0.6046, 0.6699], ["Hf", 0.2255, 0.7224, 0.9398], ["Hf", 0.0772, 0.3297, 0.7542], ["O", 0.4488, 0.0102, 0.6998], ["N", 0.084, 0.2224, 0.8371], ["Hf", 0.6647, 0.1713, 0.7079], ["Sr", 0.1887, 0.6089, 0.867], ["Hf", 0.1746, 0.9009, 0.8687], ["Sr", 0.2088, 0.2206, 0.884], ["O", 0.8333, 0.1534, 0.9583], ["Sr", 0.6445, 0.9976, 0.9217], ["Sr", 0.0601, 0.9036, 0.7508], ["Sr", 0.472, 0.5431, 0.6419], ["Hf", 0.4838, 0.1806, 0.641], ["Hf", 0.5557, 0.1896, 0.8785], ["O", 0.6144, 0.8149, 0.8813], ["Sr", 0.2882, 0.7991, 0.6737], ["N", 0.0946, 0.4192, 0.7174], ["O", 0.2198, 0.529, 0.8218], ["Sr", 0.5944, 0.4221, 0.933], ["O", 0.2173, 0.3407, 0.6214], ["O", 0.7813, 0.5938, 0.9624], ["O", 0.6231, 0.2457, 0.6721], ["O", 0.9075, 0.9173, 0.7086], ["Sr", 0.9967, 0.6015, 0.8004], ["O", 0.1424, 0.0674, 0.9264], ["Hf", 0.5996, 0.3766, 0.8218], ["N", 0.3501, 0.0807, 0.8894], ["O", 0.7956, 0.3823, 0.8234], ["O", 0.3091, 0.125, 0.6148], ["O", 0.509, 0.1706, 0.8344], ["O", 0.7869, 0.3688, 0.7227], ["O", 0.2793, 0.4193, 0.7711], ["O", 0.8286, 0.6513, 0.626], ["O", 0.7789, 0.0917, 0.6943], ["O", 0.1554, 0.7987, 0.9067], ["O", 0.4477, 0.7712, 0.7385], ["O", 0.8023, 0.9348, 0.8382], ["Sr", 0.7409, 0.226, 0.7814], ["O", 0.2014, 0.1723, 0.793], ["Hf", 0.3038, 0.0312, 0.9317], ["Sr", 0.8966, 0.2534, 0.8568], ["N", 0.15, 0.3174, 0.958], ["O", 0.9381, 0.8952, 0.7945], ["O", 0.3196, 0.0683, 0.7478], ["O", 0.9876, 0.4234, 0.771], ["O", 0.2165, 0.98, 0.8274], ["Sr", 0.1092, 0.4235, 0.659], ["Hf", 0.0002, 0.1248, 0.939], ["Hf", 0.8454, 0.5638, 0.8624], ["O", 0.404, 0.9137, 0.936], ["O", 0.0539, 0.5372, 0.6219], ["O", 0.0581, 0.1805, 0.6704], ["O", 0.9999, 0.2284, 0.9039], ["N", 0.7469, 0.598, 0.8249], ["N", 0.039, 0.9663, 0.8664], ["Hf", 0.7382, 0.7581, 0.8085], ["O", 0.1952, 0.765, 0.722], ["O", 0.6499, 0.2375, 0.9156], ["Sr", 0.3998, 0.684, 0.7878], ["O", 0.5515, 0.7211, 0.8262], ["Sr", 0.7762, 0.0161, 0.6458], ["Sr", 0.6833, 0.5131, 0.749], ["Sr", 0.3377, 0.165, 0.7014], ["O", 0.9872, 0.599, 0.6833], ["O", 0.8438, 0.9497, 0.9166], ["O", 0.9384, 0.6436, 0.7509], ["O", 0.4489, 0.3813, 0.7292]]}, "structure_after_r2scan": {"lattice_angstrom": [[9.567, 5.524, 0.0], [-9.567, 5.524, 0.0], [0.0, 0.0, 48.105]], "sites_fractional": [["Ga", 0.0059, 0.4995, 0.5868], ["Ga", 0.1667, 0.8364, 0.5771], ["Ga", 0.9947, 0.9991, 0.585], ["Ga", 0.167, 0.3298, 0.5856], ["Ga", 0.3359, 0.6715, 0.5775], ["Ga", 0.3271, 0.1621, 0.5795], ["Ga", 0.5039, 0.4998, 0.5744], ["Ga", 0.6621, 0.8273, 0.587], ["Ga", 0.5003, 0.0031, 0.5849], ["Ga", 0.6647, 0.3324, 0.5821], ["Ga", 0.833, 0.6615, 0.5887], ["Ga", 0.8367, 0.1752, 0.5865], ["N", 0.1678, 0.6686, 0.5694], ["N", 0.3354, 0.9975, 0.5678], ["N", 0.1606, 0.1643, 0.569], ["N", 0.3344, 0.5021, 0.5702], ["N", 0.5018, 0.8374, 0.5701], ["N", 0.4957, 0.33, 0.5676], ["N", 0.6719, 0.6675, 0.5702], ["N", 0.8271, 0.9985, 0.5721], ["N", 0.6659, 0.1667, 0.57], ["N", 0.8367, 0.4994, 0.5715], ["N", 0.9961, 0.8306, 0.5712], ["N", 0.0067, 0.3364, 0.5706], ["Ga", 0.1647, 0.6652, 0.5283], ["Ga", 0.3354, 0.0, 0.528], ["Ga", 0.1642, 0.1661, 0.5293], ["Ga", 0.3307, 0.4983, 0.5282], ["Ga", 0.5028, 0.8365, 0.5294], ["Ga", 0.5001, 0.3311, 0.5275], ["Ga", 0.6712, 0.6706, 0.5293], ["Ga", 0.8323, 0.001, 0.5311], ["Ga", 0.6676, 0.1665, 0.5299], ["Ga", 0.8346, 0.5008, 0.5308], ["Ga", 0.9972, 0.8332, 0.5298], ["Ga", 0.0, 0.3331, 0.5305], ["N", 0.0, 0.5, 0.516], ["N", 0.1667, 0.8333, 0.516], ["N", 0.0, 0.0, 0.516], ["N", 0.1667, 0.3333, 0.516], ["N", 0.3333, 0.6667, 0.516], ["N", 0.3333, 0.1667, 0.516], ["N", 0.5, 0.5, 0.516], ["N", 0.6667, 0.8333, 0.516], ["N", 0.5, 0.0, 0.516], ["N", 0.6667, 0.3333, 0.516], ["N", 0.8333, 0.6667, 0.516], ["N", 0.8333, 0.1667, 0.516], ["Ga", 0.0, 0.5, 0.4753], ["Ga", 0.1667, 0.8333, 0.4753], ["Ga", 0.0, 0.0, 0.4753], ["Ga", 0.1667, 0.3333, 0.4753], ["Ga", 0.3333, 0.6667, 0.4753], ["Ga", 0.3333, 0.1667, 0.4753], ["Ga", 0.5, 0.5, 0.4753], ["Ga", 0.6667, 0.8333, 0.4753], ["Ga", 0.5, 0.0, 0.4753], ["Ga", 0.6667, 0.3333, 0.4753], ["Ga", 0.8333, 0.6667, 0.4753], ["Ga", 0.8333, 0.1667, 0.4753], ["N", 0.1667, 0.6667, 0.462], ["N", 0.3333, 1.0, 0.462], ["N", 0.1667, 0.1667, 0.462], ["N", 0.3333, 0.5, 0.462], ["N", 0.5, 0.8333, 0.462], ["N", 0.5, 0.3333, 0.462], ["N", 0.6667, 0.6667, 0.462], ["N", 0.8333, 1.0, 0.462], ["N", 0.6667, 0.1667, 0.462], ["N", 0.8333, 0.5, 0.462], ["N", 0.0, 0.8333, 0.462], ["N", 1.0, 0.3333, 0.462], ["Ga", 0.1667, 0.6667, 0.4213], ["Ga", 0.3333, 1.0, 0.4213], ["Ga", 0.1667, 0.1667, 0.4213], ["Ga", 0.3333, 0.5, 0.4213], ["Ga", 0.5, 0.8333, 0.4213], ["Ga", 0.5, 0.3333, 0.4213], ["Ga", 0.6667, 0.6667, 0.4213], ["Ga", 0.8333, 1.0, 0.4213], ["Ga", 0.6667, 0.1667, 0.4213], ["Ga", 0.8333, 0.5, 0.4213], ["Ga", 0.0, 0.8333, 0.4213], ["Ga", 1.0, 0.3333, 0.4213], ["N", 0.0, 0.5, 0.408], ["N", 0.1667, 0.8333, 0.408], ["N", 0.0, 0.0, 0.408], ["N", 0.1667, 0.3333, 0.408], ["N", 0.3333, 0.6667, 0.408], ["N", 0.3333, 0.1667, 0.408], ["N", 0.5, 0.5, 0.408], ["N", 0.6667, 0.8333, 0.408], ["N", 0.5, 0.0, 0.408], ["N", 0.6667, 0.3333, 0.408], ["N", 0.8333, 0.6667, 0.408], ["N", 0.8333, 0.1667, 0.408], ["Ga", 0.0, 0.5, 0.3673], ["Ga", 0.1667, 0.8333, 0.3673], ["Ga", 0.0, 0.0, 0.3673], ["Ga", 0.1667, 0.3333, 0.3673], ["Ga", 0.3333, 0.6667, 0.3673], ["Ga", 0.3333, 0.1667, 0.3673], ["Ga", 0.5, 0.5, 0.3673], ["Ga", 0.6667, 0.8333, 0.3673], ["Ga", 0.5, 0.0, 0.3673], ["Ga", 0.6667, 0.3333, 0.3673], ["Ga", 0.8333, 0.6667, 0.3673], ["Ga", 0.8333, 0.1667, 0.3673], ["N", 0.1667, 0.6667, 0.354], ["N", 0.3333, 1.0, 0.354], ["N", 0.1667, 0.1667, 0.354], ["N", 0.3333, 0.5, 0.354], ["N", 0.5, 0.8333, 0.354], ["N", 0.5, 0.3333, 0.354], ["N", 0.6667, 0.6667, 0.354], ["N", 0.8333, 1.0, 0.354], ["N", 0.6667, 0.1667, 0.354], ["N", 0.8333, 0.5, 0.354], ["N", 0.0, 0.8333, 0.354], ["N", 1.0, 0.3333, 0.354], ["H", 0.3333, 1.0, 0.3328], ["H", 0.1667, 0.1667, 0.3328], ["H", 0.3333, 0.5, 0.3328], ["H", 0.5, 0.8333, 0.3328], ["H", 0.6667, 0.6667, 0.3328], ["H", 0.6667, 0.1667, 0.3328], ["H", 0.8333, 0.5, 0.3328], ["H", 0.0, 0.8333, 0.3328], ["H", 1.0, 0.3333, 0.3328], ["Ga", 0.008, 0.5076, 0.999], ["Ga", 0.1633, 0.8372, 0.001], ["Ga", 0.996, 0.9933, 0.0019], ["Ga", 0.1628, 0.3276, 0.9976], ["Ga", 0.3363, 0.6622, 0.0023], ["Ga", 0.3398, 0.171, 0.9979], ["Ga", 0.4975, 0.5027, 0.9996], ["Ga", 0.6729, 0.838, 0.0062], ["Ga", 0.482, 0.988, 0.9924], ["Ga", 0.6671, 0.334, 0.0048], ["Ga", 0.8252, 0.6543, 0.9985], ["Ga", 0.8336, 0.1661, 0.9968], ["N", 0.1726, 0.6727, 0.0139], ["N", 0.3345, 0.0018, 0.0127], ["N", 0.1687, 0.1627, 0.0126], ["N", 0.3287, 0.4935, 0.0145], ["N", 0.5026, 0.8373, 0.0122], ["N", 0.5026, 0.3383, 0.0136], ["N", 0.6657, 0.6672, 0.0137], ["N", 0.8338, 0.0067, 0.0153], ["N", 0.6584, 0.1591, 0.0093], ["N", 0.8372, 0.4959, 0.0143], ["N", 0.9916, 0.8227, 0.014], ["N", 0.9974, 0.334, 0.0121], ["Ga", 0.1668, 0.6674, 0.0539], ["Ga", 0.3344, 0.0007, 0.053], ["Ga", 0.1679, 0.1671, 0.0531], ["Ga", 0.3318, 0.498, 0.0541], ["Ga", 0.4991, 0.8351, 0.0537], ["Ga", 0.4988, 0.3336, 0.0542], ["Ga", 0.6668, 0.6653, 0.0543], ["Ga", 0.8348, 0.0027, 0.055], ["Ga", 0.665, 0.1629, 0.0524], ["Ga", 0.8356, 0.5007, 0.0544], ["Ga", 0.9988, 0.8315, 0.0539], ["Ga", 1.0, 0.3337, 0.0526], ["N", 0.0, 0.5, 0.0673], ["N", 0.1667, 0.8333, 0.0673], ["N", 0.0, 0.0, 0.0673], ["N", 0.1667, 0.3333, 0.0673], ["N", 0.3333, 0.6667, 0.0673], ["N", 0.3333, 0.1667, 0.0673], ["N", 0.5, 0.5, 0.0673], ["N", 0.6667, 0.8333, 0.0673], ["N", 0.5, 0.0, 0.0673], ["N", 0.6667, 0.3333, 0.0673], ["N", 0.8333, 0.6667, 0.0673], ["N", 0.8333, 0.1667, 0.0673], ["Ga", 0.0, 0.5, 0.108], ["Ga", 0.1667, 0.8333, 0.108], ["Ga", 0.0, 0.0, 0.108], ["Ga", 0.1667, 0.3333, 0.108], ["Ga", 0.3333, 0.6667, 0.108], ["Ga", 0.3333, 0.1667, 0.108], ["Ga", 0.5, 0.5, 0.108], ["Ga", 0.6667, 0.8333, 0.108], ["Ga", 0.5, 0.0, 0.108], ["Ga", 0.6667, 0.3333, 0.108], ["Ga", 0.8333, 0.6667, 0.108], ["Ga", 0.8333, 0.1667, 0.108], ["N", 0.1667, 0.6667, 0.1213], ["N", 0.3333, 1.0, 0.1213], ["N", 0.1667, 0.1667, 0.1213], ["N", 0.3333, 0.5, 0.1213], ["N", 0.5, 0.8333, 0.1213], ["N", 0.5, 0.3333, 0.1213], ["N", 0.6667, 0.6667, 0.1213], ["N", 0.8333, 1.0, 0.1213], ["N", 0.6667, 0.1667, 0.1213], ["N", 0.8333, 0.5, 0.1213], ["N", 0.0, 0.8333, 0.1213], ["N", 1.0, 0.3333, 0.1213], ["Ga", 0.1667, 0.6667, 0.162], ["Ga", 0.3333, 1.0, 0.162], ["Ga", 0.1667, 0.1667, 0.162], ["Ga", 0.3333, 0.5, 0.162], ["Ga", 0.5, 0.8333, 0.162], ["Ga", 0.5, 0.3333, 0.162], ["Ga", 0.6667, 0.6667, 0.162], ["Ga", 0.8333, 1.0, 0.162], ["Ga", 0.6667, 0.1667, 0.162], ["Ga", 0.8333, 0.5, 0.162], ["Ga", 0.0, 0.8333, 0.162], ["Ga", 1.0, 0.3333, 0.162], ["N", 0.0, 0.5, 0.1753], ["N", 0.1667, 0.8333, 0.1753], ["N", 0.0, 0.0, 0.1753], ["N", 0.1667, 0.3333, 0.1753], ["N", 0.3333, 0.6667, 0.1753], ["N", 0.3333, 0.1667, 0.1753], ["N", 0.5, 0.5, 0.1753], ["N", 0.6667, 0.8333, 0.1753], ["N", 0.5, 0.0, 0.1753], ["N", 0.6667, 0.3333, 0.1753], ["N", 0.8333, 0.6667, 0.1753], ["N", 0.8333, 0.1667, 0.1753], ["Ga", 0.0, 0.5, 0.216], ["Ga", 0.1667, 0.8333, 0.216], ["Ga", 0.0, 0.0, 0.216], ["Ga", 0.1667, 0.3333, 0.216], ["Ga", 0.3333, 0.6667, 0.216], ["Ga", 0.3333, 0.1667, 0.216], ["Ga", 0.5, 0.5, 0.216], ["Ga", 0.6667, 0.8333, 0.216], ["Ga", 0.5, 0.0, 0.216], ["Ga", 0.6667, 0.3333, 0.216], ["Ga", 0.8333, 0.6667, 0.216], ["Ga", 0.8333, 0.1667, 0.216], ["N", 0.1667, 0.6667, 0.2293], ["N", 0.3333, 1.0, 0.2293], ["N", 0.1667, 0.1667, 0.2293], ["N", 0.3333, 0.5, 0.2293], ["N", 0.5, 0.8333, 0.2293], ["N", 0.5, 0.3333, 0.2293], ["N", 0.6667, 0.6667, 0.2293], ["N", 0.8333, 1.0, 0.2293], ["N", 0.6667, 0.1667, 0.2293], ["N", 0.8333, 0.5, 0.2293], ["N", 0.0, 0.8333, 0.2293], ["N", 1.0, 0.3333, 0.2293], ["H", 0.3333, 1.0, 0.2505], ["H", 0.1667, 0.1667, 0.2505], ["H", 0.3333, 0.5, 0.2505], ["H", 0.5, 0.8333, 0.2505], ["H", 0.6667, 0.6667, 0.2505], ["H", 0.6667, 0.1667, 0.2505], ["H", 0.8333, 0.5, 0.2505], ["H", 0.0, 0.8333, 0.2505], ["H", 1.0, 0.3333, 0.2505], ["O", 0.592, 0.9967, 0.8095], ["O", 0.4134, 0.3851, 0.8354], ["Hf", 0.3994, 0.9842, 0.8166], ["O", 0.9316, 0.9535, 0.9673], ["O", 0.1362, 0.173, 0.734], ["Hf", 0.0558, 0.0258, 0.8266], ["O", 0.0437, 0.5619, 0.962], ["Hf", 0.9908, 0.5455, 0.7251], ["O", 0.3827, 0.8559, 0.8473], ["O", 0.3449, 0.6563, 0.9644], ["O", 0.5877, 0.063, 0.7455], ["O", 0.4929, 0.0138, 0.6228], ["O", 0.1807, 0.9828, 0.6643], ["O", 0.8412, 0.2127, 0.6228], ["Hf", 0.1764, 0.1397, 0.643], ["O", 0.4773, 0.503, 0.9627], ["O", 0.0005, 0.0046, 0.6226], ["O", 0.609, 0.7832, 0.6226], ["O", 0.3905, 0.2798, 0.6589], ["O", 0.8927, 0.1469, 0.7495], ["Hf", 0.2407, 0.3535, 0.8167], ["O", 0.1617, 0.8536, 0.9628], ["Sr", 0.5356, 0.5666, 0.8697], ["O", 0.3888, 0.4302, 0.908], ["N", 0.7981, 0.6741, 0.8914], ["Sr", 0.3545, 0.541, 0.719], ["Hf", 0.8289, 0.8642, 0.8813], ["N", 0.5354, 0.3145, 0.7829], ["Hf", 0.9684, 0.117, 0.7101], ["Hf", 0.3728, 0.9068, 0.7416], ["O", 0.0512, 0.702, 0.8521], ["Sr", 0.9401, 0.7852, 0.9365], ["O", 0.2205, 0.5735, 0.9174], ["O", 0.66, 0.0784, 0.8718], ["O", 0.6166, 0.3367, 0.6183], ["Hf", 0.3471, 0.2486, 0.7642], ["O", 0.6306, 0.3929, 0.8711], ["Sr", 0.9386, 0.809, 0.6659], ["O", 0.9324, 0.458, 0.8813], ["O", 0.3157, 0.8581, 0.7827], ["Sr", 0.6908, 0.9047, 0.7452], ["Hf", 0.3111, 0.4777, 0.9405], ["Hf", 0.5971, 0.9025, 0.8469], ["O", 0.6479, 0.7033, 0.7725], ["O", 0.4012, 0.1853, 0.9618], ["Sr", 0.9228, 0.3728, 0.9274], ["Sr", 0.8312, 0.4502, 0.6475], ["O", 0.3347, 0.5973, 0.6706], ["Hf", 0.2202, 0.7134, 0.9443], ["Hf", 0.0717, 0.3314, 0.7544], ["O", 0.4382, 0.0104, 0.7002], ["N", 0.0853, 0.214, 0.8396], ["Hf", 0.6543, 0.167, 0.7092], ["Sr", 0.1904, 0.6041, 0.8687], ["Hf", 0.1798, 0.8984, 0.8703], ["Sr", 0.2109, 0.2166, 0.8851], ["O", 0.8348, 0.1501, 0.9589], ["Sr", 0.6469, 0.997, 0.9227], ["Sr", 0.048, 0.9, 0.7524], ["Sr", 0.4607, 0.5355, 0.6427], ["Hf", 0.4868, 0.1816, 0.6416], ["Hf", 0.5609, 0.1893, 0.8803], ["O", 0.6133, 0.813, 0.8826], ["Sr", 0.2529, 0.7851, 0.6765], ["N", 0.0854, 0.4126, 0.7168], ["O", 0.2153, 0.5174, 0.8239], ["Sr", 0.597, 0.4253, 0.9318], ["O", 0.2175, 0.3349, 0.622], ["O", 0.7791, 0.5855, 0.9637], ["O", 0.6386, 0.2217, 0.6685], ["O", 0.8965, 0.9147, 0.7107], ["Sr", 0.9862, 0.6048, 0.8017], ["O", 0.1451, 0.0651, 0.9291], ["Hf", 0.5951, 0.3714, 0.8231], ["N", 0.3573, 0.0782, 0.8927], ["O", 0.7925, 0.3787, 0.8235], ["O", 0.3098, 0.1173, 0.6155], ["O", 0.5093, 0.1686, 0.8368], ["O", 0.7742, 0.3649, 0.7228], ["O", 0.2706, 0.412, 0.7721], ["O", 0.825, 0.6516, 0.6259], ["O", 0.77, 0.0867, 0.6966], ["O", 0.1879, 0.8122, 0.9104], ["O", 0.443, 0.7688, 0.7401], ["O", 0.8054, 0.9298, 0.8395], ["Sr", 0.7368, 0.2288, 0.7811], ["O", 0.1957, 0.1629, 0.7946], ["Hf", 0.3016, 0.0294, 0.9341], ["Sr", 0.8982, 0.253, 0.8564], ["N", 0.1498, 0.3134, 0.9592], ["O", 0.9379, 0.8809, 0.7968], ["O", 0.3089, 0.0614, 0.7486], ["O", 0.9899, 0.4396, 0.7689], ["O", 0.2204, 0.9793, 0.8301], ["Sr", 0.1016, 0.4102, 0.6605], ["Hf", 0.9986, 0.1216, 0.9397], ["Hf", 0.8434, 0.5615, 0.8644], ["O", 0.4288, 0.935, 0.9547], ["O", 0.0523, 0.535, 0.6226], ["O", 0.0795, 0.1813, 0.6742], ["O", 0.0016, 0.2253, 0.9051], ["N", 0.7441, 0.5944, 0.8273], ["N", 0.0404, 0.9589, 0.8691], ["Hf", 0.7354, 0.7522, 0.8099], ["O", 0.1853, 0.7541, 0.7248], ["O", 0.6533, 0.2354, 0.9176], ["Sr", 0.3923, 0.6766, 0.7898], ["O", 0.5503, 0.7191, 0.8276], ["Sr", 0.6911, 0.0126, 0.6483], ["Sr", 0.671, 0.5105, 0.7497], ["Sr", 0.3088, 0.1531, 0.7028], ["O", 0.9801, 0.6051, 0.6849], ["O", 0.8427, 0.9456, 0.9176], ["O", 0.9247, 0.6411, 0.7518], ["O", 0.4371, 0.372, 0.7296]]}, "definitions": "The barrier for holes is the channel's valence edge less the insulator's, and that for electrons is the insulator's conduction edge less the channel's. By our own rule, the glass's valence edge passes over one filled level for every 20 anions, which in oxides usually puts it 0.2 to 0.7 eV under the highest, and with nitrogen can put it further. Its conduction edge passes over up to as many empty levels that are spread over fewer than ten atoms.", "run_times": ["r²SCAN and HSE06 on the channel's crystal (4 atoms): 11 s on 16 vCPUs (Intel Xeon).", "melt, quench and vibrations of the glass with PET-MAD, 6 runs (102 atoms): 2,044 to 2,172 s each on 4 vCPUs (AMD EPYC).", "r²SCAN relaxation of the glass in the DFT code, 6 runs (102 atoms): 205 to 390 s each on 16 vCPUs (AMD EPYC, Intel Xeon).", "levels of the glass in the DFT code, once with HSE06 and twice with dielectric-dependent PBE0, 6 runs (102 atoms): 421 to 715 s each on 16 vCPUs (AMD EPYC).", "melt and quench of the insulator on the channel with PET-MAD, 10 runs (283 atoms): 630 to 1,562 s each on 16 vCPUs (AMD EPYC).", "r²SCAN relaxation of the stack in the DFT code, 10 runs (373 atoms): 557 to 1,647 s each on 16 vCPUs (Intel Xeon)."]}